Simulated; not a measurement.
{"formula": "Sr2Rh5B4", "space_group": "Fmmm", "property": "surface energy and work function", "of": {"face": "(1 1 1)", "terminations": ["Rh, with Sr at 0.64 Å beneath it as cut", "Sr, with B at 0.28 Å beneath it as cut"]}, "method": {"name": "r²SCAN on a slab", "program": "dft", "known_error": "In our r²SCAN tests, work functions were 0.2 eV too low on average and up to 0.7 (37 faces of 16 crystals), and five elements' mean surface energies within 21% of measurement; compounds' are untested."}, "notes": ["The surface stress is rough: in our test on one face of a metal, it went from 0.8 to 1.9 N/m with the mesh and the thickness.", "The slab's two sides differ, so its energy and stress are their means, and any pair of numbers is in the order of the terminations.", "The slab is bare and stoichiometric. A learned potential (PET-OMat) chose its cut and starting positions, from which r²SCAN relaxed it, with its middle held. A reconstruction may have been missed, and no other thickness was tried."], "structure": {"cell": {"a": 5.54, "b": 10.062, "c": 11.257}, "sites": [["Sr", "8i", 0, 0, 0.3562], ["Rh", "4a", 0, 0, 0], ["Rh", "8e", 0.25, 0.25, 0], ["Rh", "8f", 0.25, 0.25, 0.25], ["B", "16m", 0, 0.1649, 0.1281]], "relaxed_in": "r²SCAN", "starting_structure": "a calculated one from the Materials Project", "slab": {"atoms": 33, "thickness_A": 13.4, "surface_cell": {"a": 5.74, "b": 6.27, "gamma": 77.7}}}, "values": {"mean_surface_energy_J_per_m2": 1.72, "work_function_eV": [3.27, 2.51], "mean_tensile_surface_stress_averaged_over_directions_N_per_m": 1.5, "outer_atoms_move_out_from_slab_middle_A": [{"Rh": -0.12}, {"Sr": 0.09}]}, "ground_state": {"method": "r²SCAN", "program": "dft", "energy_above_hull_meV_per_atom": 1, "magnetic_order": "none"}, "notes_on_the_results": {"notes": ["The cut breaks 22.7 Sr–Rh (3.11 to 3.30 Å), 11.4 Rh–B (2.13 to 2.18 Å), 11.4 Rh–Rh (2.77 to 2.87 Å), 11.4 Sr–B (3.23 Å) and 5.7 Sr–Sr (3.24 to 3.66 Å) bonds per nm², besides 5.7 Sr–B (3.38 Å) contacts, for the two new faces together.", "Another cut of this face gives 1.69 J/m²."]}, "run_times": {"this_property": ["The learned potential PET-OMat, first guess at the structure, which DFT may not use (11 atoms): 10 s on 4 vCPUs (AMD EPYC).", "The learned potential PET-OMat, screening and relaxations of candidate slabs, 3 runs (at most 112 atoms): from 33 s (1 face) to 4.4 min (14 faces) on 16 vCPUs (Intel Xeon), summing to 5.8 min.", "r²SCAN relaxation in a fixed cell, 5 runs (cell with vacuum): from 21 s (22 atoms, 49 k-points, 5 steps) to 2.1 min (66 atoms, 24 k-points, 6 steps) on 16 vCPUs (AMD EPYC), summing to 6.5 min.", "r²SCAN single point, 10 runs: from 16 s (11 atoms, 1,200 k-points) to 2.8 min (66 atoms, 54 k-points, cell with vacuum) on 16 vCPUs (AMD EPYC), summing to 13 min.", "Together these used 6.8 vCPU-hours.", "These runs were for 5 cuts of its faces together."]}}